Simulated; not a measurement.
{"formula": "Y2Au5F21", "space_group": "P2/c", "property": "orbital make-up of the electronic states", "method": {"name": "r²SCAN, with Löwdin's projections of the states", "program": "our DFT code", "known_error": "In our tests on 61 crystals, our DFT code and VASP agreed within 0.05 eV on a centre and 1 point on a share nine times in ten, but another choice of orbitals often changes a share by 10 to 60% of itself, and typically moves a centre by 0.1 eV, or by 0.3 for an early metal's d and 0.7 for a metal's p."}, "notes": ["Our DFT code projects the states on free atoms' orbitals, made orthogonal by Löwdin's method, and our own script averages over energy, so counts and shares are approximate.", "A shell's centre is the mean energy of the middle 80% of its filled states, over all its element's atoms, and its marks are the means around their 10% and 90% points. Its count includes its share of the bonds, so a formally empty shell has one too.", "What a shell has below the lowest energy that is counted, as in the 2s bands of N, O and F, is left out, so its count can be short.", "Energies are from the valence-band top, and states are counted down to −12 eV. A shell may have gaps between its marks, so its centre is a mean and needn't be a level. Weight in a distant band can pull a mark far out, and the centre too.", "The shares of the highest filled and the lowest empty state are means over any states that are degenerate with them. Those within 0.3 eV can differ, since a flatter band nearby can outweigh that state.", "The rest of the states lies in shells that aren't named, such as most elements' outer s, or in no orbital, as between the atoms. Most metals' empty p shells aren't projected on, so their neighbours' counts and shares take in part of that weight.", "The d shell of Y is wide enough to take in part of the neighbours' states, so its weight in the filled states can be too high.", "These states are calculated without spin–orbit coupling, which would split Au 5d.", "The remaining notes are on the crystal's structure and ground state.", "In our tests on compounds of Rh, Ir, Pd, Pt or Au with oxygen or a halogen, the gap in r²SCAN was typically 30 to 50% narrower than HSE06's, which may itself be too wide.", "With spin–orbit coupling a gap in r²SCAN is usually too narrow, so it needn't be nearer the real one than the gap without."], "caution": "The crystal's structure or ground state is in some doubt; see the notes after the results.", "values": {"filled_shells": {"Y 4d": {"electrons_per_atom": 0.9, "centre_eV": -3.79, "lower_mark_eV": -6.1, "upper_mark_eV": -1.6}, "Au 5d": {"electrons_per_atom": 8.6, "centre_eV": -2.72, "lower_mark_eV": -5.9, "upper_mark_eV": -0.3}, "F 2p": {"electrons_per_atom": 5.5, "centre_eV": -2.83, "lower_mark_eV": -5.5, "upper_mark_eV": -0.6}}, "shares_within_0.3_eV_of_the_valence_band_top_percent": {"F 2p": 58, "Au 5d": 40, "the rest": 1}, "shares_within_0.3_eV_of_the_conduction_band_bottom_percent": {"Au 5d": 50, "F 2p": 42, "Y 4d": 2, "the rest": 6}, "shares_of_the_highest_filled_state_percent": {"F 2p": 59, "Au 5d": 39, "the rest": 2}, "shares_of_the_lowest_empty_state_percent": {"Au 5d": 52, "F 2p": 39, "Y 4d": 1, "the rest": 8}}, "structure": {"cell": {"a": 9.006, "b": 7.952, "c": 14.763, "beta": 126.43}, "sites": [["Y", "4g", 0.3137, 0.3296, 0.4983], ["Au", "2e", 0, 0.9738, 0.25], ["Au", "4g", 0.1931, 0.4387, 0.7072], ["Au", "4g", 0.3728, 0.1736, 0.0976], ["F", "2b", 0.5, 0.5, 0], ["F", "4g", 0.0342, 0.46, 0.416], ["F", "4g", 0.101, 0.1983, 0.8619], ["F", "4g", 0.1028, 0.1422, 0.369], ["F", "4g", 0.1939, 0.2953, 0.6018], ["F", "4g", 0.1922, 0.4145, 0.311], ["F", "4g", 0.2437, 0.1636, 0.1628], ["F", "4g", 0.3608, 0.417, 0.1056], ["F", "4g", 0.3789, 0.0681, 0.5913], ["F", "4g", 0.4135, 0.3198, 0.8224], ["F", "4g", 0.4826, 0.1739, 0.4621]], "relaxed_in": "r²SCAN", "starting_structure": "a measured one from the Crystallography Open Database"}, "ground_state": {"method": "r²SCAN", "program": "our DFT code", "energy_above_hull_meV_per_atom": 0, "magnetic_order": "none"}, "notes_on_the_results": {"notes": ["The remaining notes are on the crystal's structure and ground state.", "The ground state's band edges weren't searched for again with spin–orbit coupling, so its gap with that may be too wide."]}, "run_times": {"this_property": ["Our DFT code, r²SCAN single point with density of states (56 atoms, 36 k-points, 210-point k-mesh for the density of states): 3.1 min on 16 vCPUs (AMD EPYC)."]}}